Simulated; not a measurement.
{"formula": "CrN", "space_group": "Fm-3m", "property": "the optical frequencies, with the atoms that move in each", "method": {"name": "lattice dynamics at Γ, starting from the crystal as relaxed in r²SCAN+D4", "program": "our DFT code", "run_in": "r²SCAN+D4", "as_run": ["Our DFT code calculated the vibrations at Γ from displacements in r²SCAN+D4, for the relaxed crystal, in its magnetic order and averaged over that order's domains."], "in_general": "The harmonic frequencies at the zone centre of the primitive cell are calculated in the ground state's own method and magnetic order, for a metal or an insulator. They leave out the longitudinal shift, anharmonicity and the rest of the zone, so they can't show that a crystal is stable. Against 15 or more crystals' measurements, r²SCAN's and HSE06's highest frequency was typically 2 or 3% off, more if soft. Our DFT code gives the force constants, or VASP the forces on displaced atoms, from which our own scripts take them. The scripts impose the crystal's symmetry and the acoustic sum rule, and find the modes."}, "notes": ["Our DFT code calculated the vibrations at Γ from displacements in r²SCAN+D4, for the relaxed crystal, in its magnetic order and averaged over that order's domains."], "values": {"lowest_optical_vibration_at_Γ_in_cm⁻¹": 390, "highest_vibration_at_Γ_without_the_longitudinal_shift_in_cm⁻¹": 390}, "structure": {"cell": {"a": 4.129}, "sites": [["Cr", "4a", 0, 0, 0], ["N", "4b", 0.5, 0.5, 0.5]], "relaxed_in": "r²SCAN+D4", "starting_structure": "a measured one from the Crystallography Open Database"}, "notes_on_the_results": {"notes": ["Optical vibrations at Γ in cm⁻¹: 390 (×3). Its kinetic energy is 79% N and 21% Cr. In a polar crystal these are the transverse frequencies.", "Each element's frequency in cm⁻¹, if one of its atoms moved in every primitive cell, all in step, with the other atoms held, as a root mean square over sites and directions: Cr 180 and N 346. That leaves out the forces between an atom and its own copies, the nearest 2.9 Å away, so an atom that moved alone could be far faster. The root mean square of all the frequencies at Γ, with the three acoustic ones as zero, is 276 cm⁻¹."]}, "run_times": {"this_calculation": ["Our DFT code, r²SCAN+D4 finite-difference Γ-point phonons with their ground state (8 atoms, 540 k-points, spin-polarised): 2.5 min on 16 vCPUs (Intel Xeon)."]}}